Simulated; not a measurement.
{"formula": "Ba3Al4O9", "space_group": "P-1", "property": "point defect", "of": {"defect": "Cr on Al's site", "site": ["Al", "2i", 0.2607, 0.7221, 0.433]}, "method": {"name": "HSE06 supercell at one k-point, with the atoms held where r²SCAN left them after a search in PBEsol, and corrected for its size", "program": "VASP 6.6.1, with our DFT code for the band gap and the permittivities, and pydefect 0.10.1 for the correction", "known_error": "Twelve levels of V to Ni in five semiconductors, none an oxide or halide, lay 0.2 eV too near the valence band on average and up to 0.75."}, "notes": ["Only the nearest neighbours are listed, so longer bonds may be left out.", "The remaining notes are on the crystal's structure and ground state.", "The gap in r²SCAN is typically 20 to 30% too narrow, by our tests."], "caution": "Some of these results are doubtful; see the notes after them.", "structure": {"cell": {"a": 6.934, "b": 8.154, "c": 9.764, "alpha": 85.05, "beta": 73.61, "gamma": 73.7}, "sites": [["Ba", "2i", 0.0485, 0.0545, 0.1945], ["Ba", "2i", 0.1764, 0.5607, 0.1523], ["Ba", "2i", 0.3032, 0.2176, 0.4627], ["Al", "2i", 0.2607, 0.7221, 0.433], ["Al", "2i", 0.3338, 0.5581, 0.7323], ["Al", "2i", 0.414, 0.1848, 0.8057], ["Al", "2i", 0.4339, 0.8225, 0.9112], ["O", "2i", 0.0386, 0.7902, 0.371], ["O", "2i", 0.2044, 0.6995, 0.6196], ["O", "2i", 0.2317, 0.382, 0.7913], ["O", "2i", 0.2809, 0.0292, 0.8796], ["O", "2i", 0.2953, 0.6813, 0.8825], ["O", "2i", 0.3101, 0.2308, 0.1939], ["O", "2i", 0.3985, 0.5183, 0.3546], ["O", "2i", 0.4162, 0.7982, 0.0947], ["O", "2i", 0.4236, 0.8656, 0.3731]], "relaxed_in": "r²SCAN", "starting_structure": "a guess, made by putting other elements into another crystal's structure, and relaxing or resizing it with learned potentials"}, "values": {"host_band_gap_eV": 5.42, "stable_charges": [2, 1, 0, -1, -2], "transition_levels": [{"charges": "+2/+1", "above_valence_band_eV": 0.78, "below_conduction_band_eV": 4.64}, {"charges": "+1/0", "above_valence_band_eV": 3.26, "below_conduction_band_eV": 2.16}, {"charges": "0/-1", "above_valence_band_eV": 4.47, "below_conduction_band_eV": 0.94}, {"charges": "-1/-2", "above_valence_band_eV": 5.28, "below_conduction_band_eV": 0.14}]}, "ground_state": {"method": "r²SCAN", "program": "our DFT code", "energy_above_hull_meV_per_atom": 0, "magnetic_order": "none"}, "notes_on_the_results": {"notes": ["Charges from +3 to −3 were calculated, in a supercell of 96 atoms whose images lie 12.1 Å apart. There, at one mean-value k-point, away from Γ, VASP relaxed 45 defect structures with PBEsol, and then, with r²SCAN, the best at each charge that the defect held. A relaxation stops, often at its first step in the second functional, once it is predicted to gain under 4 meV more in the first or 8 meV in the second, and that gain is counted. One that runs out of steps may have up to 50 meV left. The size correction (after Kumagai and Oba) uses a static permittivity of 8.7 to 10.1 by axis. Of three sites it is on the one that is lowest at a charge of +3, by 0.59 and 0.80 eV in PBEsol. Its other charges were started only there, and on another site its levels may differ. Of the four sites that Al has, only three were calculated.", "VASP then ran HSE06 on six of the defect's structures and on the perfect cell, with the atoms held. Those are the states that were stable in r²SCAN or might become so, with any other spin that lay lowest in PBEsol but that neither of the two could hold, and the hybrid hasn't tested any other charge. The valence-band top is the perfect cell's highest level, moved by r²SCAN's step from its k-point to the true top, and the gap of 5.4 eV is HSE06's by our DFT code.", "As the Fermi level rises through the gap, the defect's charge goes from +2 to +1, then 0, then −1, then −2. (+2/+1) lies 0.78 eV above the valence-band top and 4.64 eV below the conduction-band bottom. (+1/0) lies 3.26 eV above the valence-band top and 2.16 eV below the conduction-band bottom. (0/−1) lies 4.47 eV above the valence-band top and 0.94 eV below the conduction-band bottom. (−1/−2) lies 5.28 eV above the valence-band top and 0.14 eV below the conduction-band bottom.", "Counting from the valence-band top, the study from r²SCAN's energies, in the same gap, has (+3/+2) at 0.08 eV; (+2/+1) at 1.23 eV; (+1/0) at 3.63 eV; (0/−1) at 4.51 eV; (−1/−2) at 5.23 eV.", "At a charge of +2, with one unpaired electron and 93% of the atoms' spin on one Cr, it has 4 O at 1.65 to 1.74 Å, where Al had 4 O at 1.74 to 1.80 Å. At a charge of +1, with two unpaired electrons and 96% of the atoms' spin on one Cr, it has 4 O at 1.72 to 1.81 Å, where Al had 4 O at 1.74 to 1.80 Å. At a charge of 0, with three unpaired electrons and 97% of the atoms' spin on one Cr, it has 4 O at 1.83 to 1.93 Å, where Al had 4 O at 1.74 to 1.80 Å. At a charge of −1, with four unpaired electrons and 96% of the atoms' spin on one Cr, it has 4 O at 1.90 to 2.13 Å, where Al had 4 O at 1.74 to 1.80 Å, and lies 0.3 Å off the site, and one O atom has moved 0.8 Å off its site. At a charge of −2, with five unpaired electrons and 92% of the atoms' spin on one Cr, it has 4 O at 2.04 to 2.19 Å, where Al had 4 O at 1.74 to 1.80 Å, and lies 0.5 Å off the site, and one O atom has moved 1.0 Å off its site.", "At a charge of +2, HSE06 leaves a force of 0.7 eV/Å, net of any in the perfect cell, on an atom, so that state might gain up to some tenths of an eV by relaxing.", "At a charge of +3 and +1 at least one starting structure didn't settle, or rearranged the whole cell, and is left out. Where Cr has a partly filled d or f shell, its levels are less sure, since its structures and spins come from semilocal functionals, and a hybrid too can misplace such a shell. That near the conduction-band bottom, and at so high a charge, (−1/−2) may not lie in the gap at all, given the error of the correction for the cell's size.", "In the study in r²SCAN, the last electron at a charge of −2 is bound hardly more deeply, if at all, than one that traps itself in the perfect crystal, which gains perhaps 0.26 eV with its self-interaction avoided. So it may belong or pass to the host, and that charge may not be stable. HSE06 often makes so wide a gap too narrow, by a few tenths of an eV or, in the widest, by over 2 eV, so levels may lie further from one edge or both than is given, and one just inside the true gap may be missed."]}, "run_times": {"this_property": ["Our DFT code, r²SCAN single point (32 atoms, 24 k-points): 9 s on 16 vCPUs (AMD EPYC).", "Our DFT code, HSE06 single point with band energies (32 atoms, 12 k-points, bands at 1 k-point): 2.8 min on 16 vCPUs (AMD EPYC).", "Our DFT code, r²SCAN single point with band energies (32 atoms, 48 k-points, bands at 4 k-points): 15 s on 16 vCPUs (AMD EPYC).", "Our DFT code, r²SCAN DFPT Γ-point phonons, permittivity and Born charges with their ground state (32 atoms, 24 k-points, further k-points of its own for the field's response): 89 s on 16 vCPUs (AMD EPYC).", "pydefect, finite-size charge corrections, 46 runs: 2 to 3 s each on 4 vCPUs (AMD EPYC), summing to 1.9 min.", "Its runs, timed or not, include those on the perfect crystal, and the semilocal search for the defect's structures."]}}